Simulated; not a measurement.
{"formula": "Sc8CP3Se3", "space_group": "R-3m", "property": "Bader charges", "method": {"name": "r²SCAN, with Bader's analysis of the density", "program": "our DFT code", "known_error": "In our tests on over 100 crystals, our DFT code's and VASP's mean charges of an element differed by 0.01 e in the median, and by about 0.3 e at most, in perchlorates, where our DFT code's match a calculation with all the electrons."}, "notes": ["Sites are numbered by element in the order of the structure's list, and are given only where an element's atoms differ by 0.05 e or more.", "A Bader charge is not an oxidation state: in a salt it's usually smaller, and in an alloy it also counts how the atoms share the space.", "Our own script averages the atoms' charges, and gives any maximum of the density on a bond between two like atoms of a non-metal or metalloid to those atoms.", "Electrons between the atoms, as in an electride, count as an atom's unless the density has a maximum there."], "values": {"mean_charges_e": {"Sc": 1.61, "C": -2.31, "P": -2.02, "Se": -1.52}, "charges_of_unlike_sites_e": {"Sc1": 1.67, "Sc2": 1.59}, "mean_basin_volumes_Å3": {"Sc": 12.3, "C": 19.3, "P": 29.8, "Se": 30.9}}, "structure": {"cell": {"a": 7.449, "c": 18.734}, "sites": [["Sc", "6c", 0, 0, 0.2587], ["Sc", "18h", 0.1506, 0.8494, 0.0695], ["C", "3a", 0, 0, 0], ["P", "9e", 0.5, 0, 0], ["Se", "9d", 0.5, 0, 0.5]], "relaxed_in": "r²SCAN", "starting_structure": "a calculated one from the Alexandria database"}, "ground_state": {"method": "r²SCAN", "program": "our DFT code", "energy_above_hull_meV_per_atom": 53, "magnetic_order": "none"}, "run_times": {"this_property": ["Our DFT code, r²SCAN single point with Bader charges (15 atoms, 7×7×7 k-mesh): 5 s on 16 vCPUs (AMD EPYC)."]}}